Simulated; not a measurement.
{"formula": "Pd5Zn2As", "space_group": "Pbam", "property": "optical response and colour of a metal", "method": {"name": "r²SCAN", "program": "dft", "known_error": "In our tests on 21 metals, its reflectance near 633 nm missed the measured one by 4 percentage points in the median, but by 19 to 28 in copper, TiN and AuAl₂, and in an earlier test by 38 in VN."}, "notes": ["The spectrum is that of independent particles, without local fields or spin–orbit coupling. The free electrons' damping isn't calculated, but taken as 0.1 eV. The transitions between bands are smeared by 0.1 eV, and their lifetimes, which would smooth peaks and dips, are left out.", "A reflectance is a flat surface's at normal incidence, and the colour is that of its mirror reflection in daylight. They and ε are means over polarisations. The film is free-standing and has that mean ε, and the sunlight is AM1.5G. The sphere is far smaller than the wavelength, and a value for a range is a mean over photon energy.", "The lowest plasmon is taken as the first energy at which ε₁ rises through zero with an ε₂ under 2, or under 5 if that zero is sharp."], "values": {"unscreened_plasma_energy_of_free_electrons_eV": 3.4, "least_unscreened_plasma_energy_over_polarisations_eV": 2.76, "polarisation_of_plasmon_and_onset": "along a", "lowest_plasmon_eV": null, "interband_onset_eV": null, "reflectance_percent": {"450 nm": 52, "550 nm": 59, "633 nm": 60, "650 nm": 61}, "permittivity_at_633_nm": {"ε1": -5.9, "ε2": 21}, "interband_ε2": {"0.5 eV": 57, "0.75 eV": 73, "1 eV": 45, "1.25 eV": 28, "1.5 eV": 30, "2 eV": 21, "3 eV": 11, "5 eV": 6.6}, "plasmonic_quality_−ε1/ε2_at_633_nm": 0.28, "colour_CIELAB": {"L*": 81, "a*": -2, "b*": 6, "C*": 6}, "sunlight_absorbed_by_an_opaque_piece_percent": 39, "daylight_through_a_10_nm_film_percent": 24, "width_of_hyperbolic_range_eV": 0.0, "absorption_of_a_small_sphere_in_water_um2_per_um3": {"400 to 700 nm": 19, "700 to 1350 nm": 4.7}, "mean_interband_ε2_from_800_to_2500_nm": 47}, "structure": {"cell": {"a": 5.535, "b": 10.447, "c": 4.048}, "sites": [["Pd", "2a", 0, 0, 0], ["Pd", "4g", 0.1034, 0.2694, 0], ["Pd", "4h", 0.1834, 0.6014, 0.5], ["Zn", "4h", 0.1366, 0.8503, 0.5], ["As", "2c", 0, 0.5, 0]], "relaxed_in": "r²SCAN", "starting_structure": "a calculated one from the Alexandria database"}, "ground_state": {"method": "r²SCAN", "program": "dft", "energy_above_hull_meV_per_atom": 0, "magnetic_order": "none"}, "notes_on_the_results": {"notes": ["The free electrons' plasma energy is 3.40 eV (3.9 along a, 2.8 along b and 3.4 along c). The plasmon is given for light polarised along a, where the crystal conducts best. That polarisation's ε₁ first rises through zero at 4.74 eV, but with an ε₂ of 6.1 that is too damped to count as a plasmon. That polarisation has no plasmon up to 24 eV.", "Up to 8 eV, the mean ε₂ of the transitions between bands has a local peak of 76 at 0.7 eV. For light polarised along a, the ε₂ of the transitions between bands is already over 1 at 0.3 eV, the lowest energy that is looked at, so no onset is given.", "At 633 nm, depending on the polarisation, it reflects 57% along a, 63% along b and 60% along c, a contrast of 6 points.", "The absorption of a small sphere of it in water has no strong, clear peak between 0.5 and 5 eV, but rises to 61 μm² per μm³ by 5 eV. The sphere's plasmon needs ε₁ near −3.5 and a small ε₂.", "From 3.66 eV to 4.73 eV, ε₁ is negative for one polarisation and positive for another, and that is the widest of several such stretches. But to count as hyperbolic it has to be larger in size than ε₂ in both, and no such range is 0.05 eV wide. Within that stretch it comes nearest at 4.20 eV, where ε is −0.42 + 6.9i along a, 0.41 + 6.7i along b and 0.25 + 8.5i along c."]}, "run_times": {"this_property": ["r²SCAN single point with independent-particle optics (16 atoms, 252 k-points, 126-point k-mesh for the optics, 254 bands, k·p interpolation between the k-points): 6.2 min on 4 vCPUs (Intel Xeon)."]}}